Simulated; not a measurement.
{"formula": "MnFe3Si8", "space_group": "P4/mmm", "property": "electric field gradients and quadrupole couplings", "method": {"name": "r²SCAN", "program": "dft", "known_error": "In our tests on 74 crystals, none a known magnet or with a U, 83 quadrupole couplings lay typically 10% from the measured ones, but small ones can be far off, and in four salts with nearly degenerate d orbitals Fe's Mössbauer splittings were mostly 1.6 to 3 times too large."}, "notes": ["The gradients are for atoms at rest. Vzz is the tensor's principal value of largest size. A coupling is the size of eQVzz/h, for the isotope's tabulated quadrupole moment Q (Stone, IAEA, INDC(NDS)-0833, 2021). A site's number counts its element's sites in the structure's order.", "The gradients are those of the magnetic state, whose order, uneven filling of the orbitals or slight distortion can give a site a gradient or an asymmetry that the structure's symmetry forbids. Where it makes a site's atoms differ, the largest is given. An NQR line leaves out the hyperfine field of that order, which would split it.", "The remaining notes are on the crystal's structure and ground state.", "r²SCAN puts the magnetic metals Cr, Fe and Co too low in energy beside many of their compounds, so one that has been made can seem unstable, most of all where that element is among its competing phases.", "r²SCAN can give a metal moments that are too large, or that the real one lacks, and can choose the wrong order."], "caution": "The crystal's structure or ground state is in some doubt; see the notes after the results.", "structure": {"cell": {"a": 2.699, "c": 20.408}, "sites": [["Mn", "1a", 0, 0, 0], ["Fe", "1b", 0, 0, 0.5], ["Fe", "2g", 0, 0, 0.2508], ["Si", "2h", 0.5, 0.5, 0.0681], ["Si", "2h", 0.5, 0.5, 0.1831], ["Si", "2h", 0.5, 0.5, 0.318], ["Si", "2h", 0.5, 0.5, 0.4326]], "relaxed_in": "r²SCAN", "starting_structure": "a calculated one from the Materials Project"}, "values": {"sites": {"Mn": {"Vzz_1e21_V_per_m2": 0.58, "asymmetry": 0.0, "Vzz_axis": "along c", "isotope": "55Mn", "quadrupole_coupling_size_MHz": 4.64, "highest_NQR_line_MHz": 1.39}, "Fe1": {"Vzz_1e21_V_per_m2": -5.67, "asymmetry": 0.0}, "Fe2": {"Vzz_1e21_V_per_m2": -5.73, "asymmetry": 0.0}, "Si1": {"Vzz_1e21_V_per_m2": -2.49, "asymmetry": 0.0}, "Si2": {"Vzz_1e21_V_per_m2": -3.22, "asymmetry": 0.0}, "Si3": {"Vzz_1e21_V_per_m2": -2.91, "asymmetry": 0.0}, "Si4": {"Vzz_1e21_V_per_m2": -2.99, "asymmetry": 0.0}}}, "ground_state": {"method": "r²SCAN", "program": "dft", "energy_above_hull_meV_per_atom": 67, "magnetic_order": "ferromagnetic", "kind_of_order_is_decided_in_this_method": false}, "notes_on_the_results": {"notes": ["By Löwdin's projections, Mn's d orbitals hold 6.27 electrons, and dxy + dx²−y² − (dxz + dyz)/2 − dz² is −0.07, with z along the axis of Vzz. These counts move charge from anions to cations, so they compare only between sites with like neighbours, and to about 0.03 electron. A positive imbalance makes Vzz more positive, but uneven p orbitals, which aren't counted, often outweigh it.", "At Fe1, Fe2, Si1, Si2, Si3 and Si4, a coarser mesh of k-points may change the gradient by up to a quarter, or by 0.04 × 10²¹ V/m² where it is small.", "The remaining notes are on the crystal's structure and ground state.", "The magnetic order is undecided, since the lowest states are too close to rank with confidence."]}, "run_times": {"this_property": ["r²SCAN single point with electric field gradients, 2 runs (12 atoms, spin-polarised): 27 s (676 k-points) and 51 s (1,296 k-points) on 16 vCPUs (AMD EPYC).", "r²SCAN single point (12 atoms, 676 k-points, spin-polarised): 24 s on 16 vCPUs (AMD EPYC).", "Together these used 27 vCPU-minutes."]}}